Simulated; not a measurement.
{"formula": "Ga7AlSb8", "space_group": "F-43m", "property": "thermal expansion", "method": {"name": "the quasi-harmonic approximation to first order (Grüneisen's relation), by finite displacements in r²SCAN+rVV10", "program": "The DFT code for the forces and stresses, with our own scripts for the phonons and their sums", "known_error": "In our test of r²SCAN on 31 insulators without moments, mostly simple and all bonded in three dimensions, the mean coefficient near 300 K was typically 9% from the measured one, and nine in ten were within 20%."}, "notes": ["The phonons are frozen waves at 3 special wavevectors, in supercells of up to 64 atoms, with the crystal pulled and pushed by up to 0.8%.", "The modes and the stiffness are kept as at 0 K, so above 300 K a real crystal's coefficient usually rises further than these do.", "The full quasi-harmonic approximation, which lets the crystal soften as it swells and here, as a simplification, takes each frequency as a straight line in the strain, tends to overshoot in insulators.", "The listed modes are at the volume of 0 K, and their Grüneisen parameters are for pressure from all sides. A single mode's is less sure than a group's, above all at a low frequency.", "Left out are defects, melting and other changes of phase, and any anharmonicity beyond the modes' shift with strain.", "A mean coefficient is over the directions, and at one temperature unless a range is named. The bulk moduli are Reuss's bound. Those at 0 and 300 K are the static lattice's at those temperatures' volumes, so they have only the softening that comes from swelling. The modes are grouped by frequency, and their Grüneisen parameters are weighted by heat capacity. Those, the thermal pressures and any compliances are at the volume of 0 K with zero-point motion, and the mean coefficient is the thermal pressure over three times the modulus there.", "Wavevectors q are in the reciprocal axes of the conventional cell.", "The values leave out spin–orbit coupling.", "The remaining notes are on the crystal's structure and ground state.", "Without spin–orbit coupling, a narrow gap in r²SCAN+rVV10 of a compound of Sb, Te, Hg or Tl can be too wide as well as too narrow.", "With spin–orbit coupling a gap in r²SCAN+rVV10 is usually too narrow, so it needn't be nearer the real one than the gap without."], "values": {"mean_linear_expansion_at_300_K_1e-6_per_K": 6.3, "mean_linear_expansion_by_temperature_1e-6_per_K": {"100 K": 3.2, "200 K": 5.6, "300 K": 6.3, "400 K": 6.5, "500 K": 6.7, "700 K": 6.8, "1000 K": 6.8, "1300 K": 6.9}, "mean_linear_expansion_from_300_to_1000_K_1e-6_per_K": 6.7, "fully_quasi_harmonic_expansion_at_300_K_1e-6_per_K": 6.5, "mean_gruneisen_parameter_at_300_K": 0.76, "mean_frequency_by_third_of_the_modes_cm-1": {"lowest": 63, "middle": 165, "highest": 234}, "gruneisen_parameter_by_third_of_the_modes": {"lowest": -0.3, "middle": 1.2, "highest": 1.4}, "part_of_mean_expansion_by_third_of_the_modes_1e-6_per_K": {"lowest": -0.8, "middle": 3.4, "highest": 3.7}, "thermal_pressure_at_300_K_MPa_per_K": 1.0, "zero_point_swelling_percent_of_volume": 0.33, "volume_at_300_K_Å3_per_atom": 28.72, "density_at_300_K_g_per_cm3": 5.38, "static_bulk_modulus_GPa": 56, "bulk_modulus_at_0_K_GPa": 55, "bulk_modulus_at_300_K_GPa": 55, "heat_capacity_at_constant_pressure_at_300_K_J_per_K_mol_atoms": 23.7, "specific_heat_at_300_K_J_per_g_K": 0.255, "calculated_wavevectors": [{"at": "q = (1/2, 0, 0)", "percent_of_zone": 25.0, "modes_as_cm-1_and_gruneisen_parameter": [[35, 0.3], [35, 0.3], [50, -1.0], [51, -0.8], [52, -0.9], [52, -0.9], [54, 1.3], [58, -1.2], [58, -1.2], [63, -0.1], [63, -0.2], [63, -0.2], [65, -0.2], [68, -0.7], [72, -0.7], [72, -0.7], [74, -0.6], [139, 1.0], [139, 1.0], [139, 1.0], [140, 1.0], [144, 1.2], [150, 1.3], [152, 1.2], [195, 1.25], [195, 1.25], [198, 1.45], [199, 1.46], [202, 1.46], [202, 1.46], [208, 1.67], [208, 1.67], [211, 1.65], [211, 1.55], [211, 1.55], [212, 1.56], [214, 1.48], [214, 1.47], [217, 1.36], [217, 1.36], [217, 1.2], [218, 1.42], [218, 1.42], [218, 1.42], [230, 1.14], [313, 1.34], [313, 1.34], [323, 1.26]]}, {"at": "q = (1/2, 1/2, 0)", "percent_of_zone": 50.0, "modes_as_cm-1_and_gruneisen_parameter": [[37, -0.1], [49, -0.8], [49, 0.4], [51, -0.8], [59, -1.1], [60, 0.0], [61, 0.0], [63, -0.6], [63, -0.5], [67, -0.5], [67, -0.4], [70, -0.5], [73, -0.4], [76, 1.0], [77, 0.1], [80, 0.1], [88, -0.1], [122, 1.0], [124, 1.0], [135, 1.2], [137, 1.2], [139, 1.1], [140, 1.0], [147, 1.3], [188, 1.35], [191, 1.43], [194, 1.41], [200, 1.37], [203, 1.42], [208, 1.48], [208, 1.45], [209, 1.64], [210, 1.62], [210, 1.59], [212, 1.51], [213, 1.46], [213, 1.48], [213, 1.48], [215, 1.4], [216, 1.54], [216, 1.51], [218, 1.36], [218, 1.35], [219, 1.3], [225, 1.19], [312, 1.36], [313, 1.35], [319, 1.28]]}, {"at": "W", "percent_of_zone": 25.0, "modes_as_cm-1_and_gruneisen_parameter": [[55, -0.2], [56, -0.1], [56, -0.1], [58, -0.2], [64, 0.0], [64, 0.1], [65, 0.1], [66, 0.0], [67, -0.4], [69, -0.3], [70, -0.3], [72, -0.3], [85, 0.0], [85, 0.0], [86, -0.1], [91, 0.0], [106, 1.2], [106, 1.1], [107, 1.1], [112, 1.1], [136, 1.2], [137, 1.2], [137, 1.2], [138, 1.2], [185, 1.35], [185, 1.37], [191, 1.38], [192, 1.37], [207, 1.48], [207, 1.45], [208, 1.49], [208, 1.56], [209, 1.62], [209, 1.62], [210, 1.56], [212, 1.5], [212, 1.5], [213, 1.49], [216, 1.56], [216, 1.56], [216, 1.55], [218, 1.4], [220, 1.2], [220, 1.24], [221, 1.21], [308, 1.39], [310, 1.37], [319, 1.28]]}]}, "structure": {"cell": {"a": 12.222}, "sites": [["Ga", "4a", 0, 0, 0], ["Ga", "24g", 0.0002, 0.25, 0.25], ["Al", "4b", 0.5, 0.5, 0.5], ["Sb", "16e", 0.3746, 0.3746, 0.3746], ["Sb", "16e", 0.875, 0.875, 0.875]], "relaxed_in": "r²SCAN+rVV10", "starting_structure": "an ordered model of a disordered alloy, made by putting other elements into a structure from the Materials Project or the Crystallography Open Database and relaxing it with the learned potential PET-OMat"}, "ground_state": {"method": "r²SCAN+rVV10", "program": "dft", "energy_above_hull_meV_per_atom": 1, "magnetic_order": "none"}, "notes_on_the_results": {"notes": ["As a check, a set that samples the zone more coarsely (2 special wavevectors, in supercells of up to 32 atoms) gives a mean coefficient of 6.2 × 10⁻⁶/K and a mean Grüneisen parameter of 0.75. Both sets were chosen by the learned potentials PET-OMAD and PET-MAD, which give 5.6 and 7.1 × 10⁻⁶/K for the mean coefficient, on structures that the potentials relaxed and DFT didn't.", "In the coarser set of wavevectors, the Grüneisen parameters of the groups of modes differ by up to 0.11, and their mean frequencies by up to 4%.", "Modes with a negative Grüneisen parameter cancel 14% of what the rest adds to the mean coefficient. In the coarser set that share is 16%.", "In DFT the crystal has no imaginary mode at the wavevectors that were calculated for these numbers, near the volume that zero-point motion gives it. It is stable throughout the zone in the learned potentials PET-OMAD, PET-MAD and PET-OMat, on structures that the potentials relaxed and DFT didn't.", "A separate calculation of its harmonic spectrum, by frozen waves, found no imaginary mode at its own wavevectors."]}, "run_times": {"this_property": ["The learned potential PET-OMAD, relaxation, and quasi-harmonic phonons in supercells (16-atom unit cell): 42 s on 4 vCPUs (Intel Xeon).", "The learned potential PET-MAD, relaxation, and quasi-harmonic phonons in supercells (16-atom unit cell): 2.3 min on 4 vCPUs (AMD EPYC).", "The learned potential PET-OMat, relaxation, and quasi-harmonic phonons in supercells (16-atom unit cell): 75 s on 4 vCPUs (AMD EPYC).", "r²SCAN+rVV10 single point, 12 runs (16 atoms, 5×5×5 k-mesh): 22 to 35 s each on 4 vCPUs (AMD EPYC), summing to 5.9 min.", "r²SCAN+rVV10 single point, 96 runs: from 70 s (32 atoms, 75 k-points) to 4.5 min (64 atoms, 36 k-points) on 16 vCPUs (AMD EPYC), summing to 3.9 h.", "Together these used 64 vCPU-hours."]}}